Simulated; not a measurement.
{"molecule": "IrCl2(NH2)", "what": "How amidodichloroiridium ionises, takes up an electron and breaks into ions, in the gas", "formula": "H2Cl2IrN", "ligands": {"NH2": "amido"}, "about": "Each species is calculated as one molecule in vacuum, in its lowest form found. Molecules are chosen to fill series, and some have never been made.", "series": ["The ions of MCl2(NH2), in the gas", "The ions of IrCl2X, in the gas", "The ions of IrClₙ(NH2), in the gas", "The ions of IrCl₃₋ₙ(NH2)ₙ, in the gas", "Ions by the loss of Cl from MCl2(NH2), in the gas", "Ions by the loss of Cl from IrCl2X, in the gas", "Ions by the loss of Cl from IrClₙ(NH2), in the gas", "Ions by the loss of NH2 from MCl2(NH2), in the gas", "Ions by the loss of X from IrCl2X, in the gas", "Ions by the loss of NH2 from IrClₙ(NH2), in the gas"], "method": {"program": "PySCF 2.15.1, with density fitting. Our own code converges most of its orbitals, by direct minimisation, moves the atoms, and does some of its sums in a faster order.", "structures": "Relaxed in ωB97X-D3(BJ) and def2-TZVP (def2-SVP on C and H past 12 atoms), with core potentials beyond Kr, and with diffuse s and p functions for an anion. Differences of its forces gave the harmonic vibrations. Hirshfeld's charges and spins rest on spherical, spin-restricted Hartree–Fock atoms in their ground configurations, with fractional fillings.", "search": "A neutral's shapes, conformers and spins were searched with the learned potential OrbMol-v2, and then with DFT. Each ion was relaxed in its likely spins, first in def2-SVP, from the neutral's structure, from forms that the potential proposed and, with up to 8 atoms, from stretched and bent ones. It's the lowest form that any start reached, even if its bonds changed. Other isomers weren't searched for, and may lie lower.", "energies": "Differences of single points on those structures, with all electrons and scalar relativity (X2C), in x2c-TZVPPall with diffuse s, p and d functions (on H, x2c-TZVPall with a diffuse s). Each electronic state is the lowest found in ωB97X-D3(BJ), and the other methods start from it. Open shells are unrestricted, and so is a singlet where that was found to lower it. The main method is ωB97M-V, whose VV10 term is added after convergence, and B2GP-PLYP is a double hybrid. Each species has the spin that is lowest in ωB97M-V, unless all three other functionals put another lower. PBE0, and r²SCAN more so, tend to spread a hole or an extra electron too widely, which makes such ions too stable. An anion counts only if it holds its electron, in ωB97M-V and at its own structure, since the energy of one that doesn't depends on the basis.", "CCSD(T)": "On BHandHLYP's determinant of the same state, in x2c-QZVPPall with diffuse s to f functions (on H, x2c-TZVPPall with diffuse s and p). The empty orbitals are cut to the natural ones with fillings over about 10⁻⁴, and MP2 adds the rest. The valence is correlated, with the outer core of groups 1 to 12 and the filled d shell of groups 13 and 14. It isn't extrapolated to a complete basis.", "shared_terms": "Every method's value includes the same spin–orbit shift, from two-component X2C with Boettger's screening, in a split-valence basis, with 30% exact and 70% non-collinear Slater exchange, whose spin part is scaled where a transition metal's spin would otherwise change. In tests that scaling itself lowered a state by up to 0.14 eV (2% of an ionisation energy), and which states had it isn't recorded. The shift can also miss much of a degenerate level's lowering, which matters most in small radicals of heavy metals. Adiabatic values and thresholds are for 0 K, with the same unscaled zero-point energies. Vertical ones have none. An affinity is positive where the anion lies below the neutral.", "neutrals_whose_search_was_refined_in_PBE0-D3(BJ)_in_dft": ["IrCl2(NH2)", "IrCl2", "NH2"]}, "checks_against_measurements": ["On 24 measured vertical ionisation energies of transition metals' compounds (d⁰ and d¹⁰ halides and oxides, metallocenes and two carbonyls), ωB97M-V is off by a mean of 0.22 eV (2.3%), which passes the limit of 5% that was set beforehand, as do its trends. It had no case like this one, so this counts as unchecked.", "On 23 measured adiabatic ionisation energies of transition metals' compounds (small oxides, carbonyls, Cp compounds and three monofluorides), ωB97M-V is off by a mean of 0.22 eV (2.9%), which passes the limit of 5% that was set beforehand, as do its trends. It had no case like this one, so this counts as unchecked.", "On 36 measured adiabatic electron affinities of transition metals' compounds (mostly oxides and carbonyls, with only two halides), ωB97M-V is off by a mean of 0.20 eV (9.8%), which passes the limit of 12% that was set beforehand, as do its trends. It had no case like this one, so this counts as unchecked.", "On 14 measured vertical detachment energies (two thirds of them of metal halides' closed-shell anions), ωB97M-V is off by a mean of 0.13 eV (2.7%), but that is too few to judge. It gave no value for 1 more. Its mean signed error is -2.0%, and its largest is 0.22 eV. Its differences between related molecules are 17% off, and 5 of the 5 that are clearly not zero have the right sign. The other methods' mean errors are PBE0-D3(BJ) 11.1% on 14, r²SCAN-D4 15.0% on 14, B2GP-PLYP-D3(BJ) 5.4% on 14, CCSD(T) 1.2% on 14.", "On 16 measured thresholds of dissociative ionisation (of halomethanes, three hydrides and three carbonyls), ωB97M-V is off by a mean of 0.25 eV (2.1%), which passes the limit of 3% that was set beforehand, as do its trends. It had no case like this one, so this counts as unchecked.", "Vertical affinities and the other thresholds have no check of their own."], "check_of_the_search": "120 of these molecules, of up to 25 atoms, were drawn at random and calculated again from other starts, with twice the search. Of 63 main-group ones, 59 kept their ionisation energies and adiabatic affinity within 0.05 eV (about 0.5% of an ionisation energy), and in 1 a value changed by over 0.2 eV or only one search found the ion. Of 57 with a transition metal, 54 kept their ionisation energies and adiabatic affinity within 0.05 eV (about 0.5% of an ionisation energy), and in none a value changed by over 0.2 eV or only one search found the ion.", "check_in_a_second_code": "Psi4 1.11 repeated ωB97M-V's single points for 56 small molecules drawn at random, from its own first guess and with no search for the electronic state. Of 99 adiabatic ionisation energies and affinities, 88 agree within 0.02 eV (about 0.2% of an ionisation energy, or 1% of an affinity), and 9 differ by over 0.1 eV. In 8 of those Psi4's total energies are the higher, as they would be if it stopped in a higher state. The median difference is 0.3 meV. ", "doubts": ["Some of these results are doubtful; see the notes after them."], "ionisation": {"vertical_ionisation_energy": {"eV": {"ωB97M-V": 8.72, "PBE0-D3(BJ)": 8.54, "r²SCAN-D4": 8.28, "B2GP-PLYP-D3(BJ)": 8.62, "CCSD(T)": 8.66}, "agreement": "They agree on its sign, and span 0.44 eV (5% of ωB97M-V's).", "of_which_eV": {"spin–orbit": -0.1}}, "adiabatic_ionisation_energy": {"eV": {"ωB97M-V": 8.67, "PBE0-D3(BJ)": 8.47, "r²SCAN-D4": 8.23, "B2GP-PLYP-D3(BJ)": 8.56, "CCSD(T)": 8.62}, "agreement": "They agree on its sign, and span 0.44 eV (5% of ωB97M-V's).", "of_which_eV": {"zero-point": 0.02, "spin–orbit": -0.04}}, "the_ion's_relaxation_from_the_neutral's_structure_in_ωB97M-V_eV": -0.13, "the_orbital_that_is_emptied_in_ωB97M-V": {"percent_on": {"Ir 5d": 69, "Cl 3p": 30}, "rms_radius_Å": 1.6, "without_that_electron_it_is_a": "doublet"}}, "attachment": {"vertical_electron_affinity": {"eV": {"ωB97M-V": 1.64, "PBE0-D3(BJ)": 1.57, "r²SCAN-D4": 1.47, "B2GP-PLYP-D3(BJ)": 1.51, "CCSD(T)": 1.55}, "agreement": "They agree on its sign, and span 0.17 eV (10% of ωB97M-V's).", "of_which_eV": {"spin–orbit": 0.14}}, "adiabatic_electron_affinity": {"eV": {"ωB97M-V": 2.48, "PBE0-D3(BJ)": 2.26, "r²SCAN-D4": 2.19, "B2GP-PLYP-D3(BJ)": 2.22, "CCSD(T)": 2.34}, "agreement": "They agree on its sign, and span 0.29 eV (12% of ωB97M-V's).", "of_which_eV": {"zero-point": 0.04, "spin–orbit": 0.06}}, "anion's_vertical_detachment_energy": {"eV": {"ωB97M-V": 2.83, "PBE0-D3(BJ)": 2.68, "r²SCAN-D4": 2.54, "B2GP-PLYP-D3(BJ)": 2.76, "CCSD(T)": 2.84}, "agreement": "They agree on its sign, and span 0.30 eV (11% of ωB97M-V's).", "of_which_eV": {"spin–orbit": -0.05}}, "the_ion's_relaxation_from_the_neutral's_structure_in_ωB97M-V_eV": -0.88, "the_extra_electron's_orbital_in_the_relaxed_anion_in_ωB97M-V": {"percent_on": {"Ir 5d": 79, "Cl 3p": 20}, "rms_radius_Å": 1.6, "without_that_electron_it_is_a": "triplet"}}, "breaking": {"a_threshold_is": "The least energy that an electron has to bring, for two parts at rest in their lowest forms. An ion can appear later than that, since no barrier or rate of breaking is calculated, and attachment happens only at the molecule's resonances, which aren't calculated either. A negative threshold means that the step gives out energy. To break a bond into neutrals or an ion pair, an electron usually has to excite the molecule first, which can take several eV more than the energy given. Only the breaks that are listed were calculated, and another, such as one within a ligand or the loss of H2 or HX, may need less.", "breaks": [{"parts": [{"species": "IrCl(NH2)", "name": "amidochloroiridium", "spins": {"IrCl(NH2)": "doublet", "IrCl(NH2)⁺": "triplet", "IrCl(NH2)⁻": "triplet"}, "in_ωB97M-V_eV": {"adiabatic ionisation energy": 8.81, "adiabatic electron affinity": 2.27}}, {"species": "Cl", "name": "chlorine atom", "spins": {"Cl": "doublet", "Cl⁺": "triplet", "Cl⁻": "singlet"}, "in_ωB97M-V_eV": {"adiabatic ionisation energy": 12.99, "adiabatic electron affinity": 3.59}}], "thresholds": [{"bond dissociation energy at 0 K": "IrCl2(NH2) → IrCl(NH2) + Cl", "eV": {"ωB97M-V": 3.09, "PBE0-D3(BJ)": 3.25, "r²SCAN-D4": 3.28, "B2GP-PLYP-D3(BJ)": 3.34, "CCSD(T)": 3.13}, "agreement": "They agree on its sign, and span 0.25 eV (8% of ωB97M-V's).", "of_which_eV": {"zero-point": -0.07, "spin–orbit": -0.36}}, {"dissociative ionisation": "e⁻ + IrCl2(NH2) → IrCl(NH2)⁺ + Cl + 2 e⁻", "eV": {"ωB97M-V": 11.89, "PBE0-D3(BJ)": 11.9, "r²SCAN-D4": 11.9, "B2GP-PLYP-D3(BJ)": 12.03, "CCSD(T)": 11.94}, "agreement": "They agree on its sign, and span 0.14 eV (1% of ωB97M-V's).", "of_which_eV": {"zero-point": -0.05, "spin–orbit": -0.29}, "dissociation_energy_of_IrCl2(NH2)⁺_into_these_in_ωB97M-V_eV": 3.22}, {"dissociative ionisation": "e⁻ + IrCl2(NH2) → IrCl(NH2) + Cl⁺ + 2 e⁻", "eV": {"ωB97M-V": 16.07, "PBE0-D3(BJ)": 16.22, "r²SCAN-D4": 16.31, "B2GP-PLYP-D3(BJ)": 16.23, "CCSD(T)": 16.03}, "agreement": "They agree on its sign, and span 0.28 eV (2% of ωB97M-V's).", "of_which_eV": {"zero-point": -0.07, "spin–orbit": -0.34}, "dissociation_energy_of_IrCl2(NH2)⁺_into_these_in_ωB97M-V_eV": 7.4}, {"dissociative attachment": "e⁻ + IrCl2(NH2) → IrCl(NH2)⁻ + Cl", "eV": {"ωB97M-V": 0.81, "PBE0-D3(BJ)": 1.11, "r²SCAN-D4": 1.25, "B2GP-PLYP-D3(BJ)": 1.05, "CCSD(T)": 0.92}, "agreement": "They agree on its sign, and span 0.44 eV (54% of ωB97M-V's).", "of_which_eV": {"zero-point": -0.12, "spin–orbit": -0.26}, "dissociation_energy_of_IrCl2(NH2)⁻_into_these_in_ωB97M-V_eV": 3.3}, {"dissociative attachment": "e⁻ + IrCl2(NH2) → IrCl(NH2) + Cl⁻", "eV": {"ωB97M-V": -0.5, "PBE0-D3(BJ)": -0.27, "r²SCAN-D4": -0.29, "B2GP-PLYP-D3(BJ)": -0.17, "CCSD(T)": -0.39}, "agreement": "They agree on its sign, and span 0.33 eV (66% of ωB97M-V's).", "of_which_eV": {"zero-point": -0.07, "spin–orbit": -0.32}, "dissociation_energy_of_IrCl2(NH2)⁻_into_these_in_ωB97M-V_eV": 1.98}, {"ion pair": "e⁻ + IrCl2(NH2) → IrCl(NH2)⁺ + Cl⁻ + e⁻", "eV": {"ωB97M-V": 8.31, "PBE0-D3(BJ)": 8.38, "r²SCAN-D4": 8.33, "B2GP-PLYP-D3(BJ)": 8.52, "CCSD(T)": 8.42}, "agreement": "They agree on its sign, and span 0.21 eV (3% of ωB97M-V's).", "of_which_eV": {"zero-point": -0.05, "spin–orbit": -0.25}}]}, {"parts": [{"species": "IrCl2", "name": "iridium dichloride", "spins": {"IrCl2": "quartet", "IrCl2⁺": "quintet", "IrCl2⁻": "triplet"}, "in_ωB97M-V_eV": {"adiabatic ionisation energy": 10.08, "adiabatic electron affinity": 3.04}}, {"species": "NH2", "name": "amino radical", "spins": {"NH2": "doublet", "NH2⁺": "triplet", "NH2⁻": "singlet"}, "in_ωB97M-V_eV": {"adiabatic ionisation energy": 11.11, "adiabatic electron affinity": 0.67}}], "thresholds": [{"bond dissociation energy at 0 K": "IrCl2(NH2) → IrCl2 + NH2", "eV": {"ωB97M-V": 2.53, "PBE0-D3(BJ)": 2.7, "r²SCAN-D4": 2.68, "B2GP-PLYP-D3(BJ)": 2.86, "CCSD(T)": 2.72}, "agreement": "They agree on its sign, and span 0.33 eV (13% of ωB97M-V's).", "of_which_eV": {"zero-point": -0.21, "spin–orbit": -0.22}}, {"dissociative ionisation": "e⁻ + IrCl2(NH2) → IrCl2⁺ + NH2 + 2 e⁻", "eV": {"ωB97M-V": 12.61, "PBE0-D3(BJ)": 12.47, "r²SCAN-D4": 12.4, "B2GP-PLYP-D3(BJ)": 12.74, "CCSD(T)": 12.7}, "agreement": "They agree on its sign, and span 0.34 eV (3% of ωB97M-V's).", "of_which_eV": {"zero-point": -0.21, "spin–orbit": -0.24}, "dissociation_energy_of_IrCl2(NH2)⁺_into_these_in_ωB97M-V_eV": 3.94}, {"dissociative ionisation": "e⁻ + IrCl2(NH2) → IrCl2 + NH2⁺ + 2 e⁻", "eV": {"ωB97M-V": 13.64, "PBE0-D3(BJ)": 13.79, "r²SCAN-D4": 13.76, "B2GP-PLYP-D3(BJ)": 13.94, "CCSD(T)": 13.85}, "agreement": "They agree on its sign, and span 0.30 eV (2% of ωB97M-V's).", "of_which_eV": {"zero-point": -0.27, "spin–orbit": -0.22}, "dissociation_energy_of_IrCl2(NH2)⁺_into_these_in_ωB97M-V_eV": 4.97}, {"dissociative attachment": "e⁻ + IrCl2(NH2) → IrCl2⁻ + NH2", "eV": {"ωB97M-V": -0.51, "PBE0-D3(BJ)": -0.24, "r²SCAN-D4": -0.2, "B2GP-PLYP-D3(BJ)": -0.21, "CCSD(T)": -0.34}, "agreement": "They agree on its sign, and span 0.31 eV (61% of ωB97M-V's).", "of_which_eV": {"zero-point": -0.22, "spin–orbit": -0.23}, "dissociation_energy_of_IrCl2(NH2)⁻_into_these_in_ωB97M-V_eV": 1.98}, {"dissociative attachment": "e⁻ + IrCl2(NH2) → IrCl2 + NH2⁻", "eV": {"ωB97M-V": 1.86, "PBE0-D3(BJ)": 2.16, "r²SCAN-D4": 2.15, "B2GP-PLYP-D3(BJ)": 2.21, "CCSD(T)": 2.0}, "agreement": "They agree on its sign, and span 0.35 eV (19% of ωB97M-V's).", "of_which_eV": {"zero-point": -0.22, "spin–orbit": -0.22}, "dissociation_energy_of_IrCl2(NH2)⁻_into_these_in_ωB97M-V_eV": 4.35}, {"ion pair": "e⁻ + IrCl2(NH2) → IrCl2⁻ + NH2⁺ + e⁻", "eV": {"ωB97M-V": 10.6, "PBE0-D3(BJ)": 10.85, "r²SCAN-D4": 10.88, "B2GP-PLYP-D3(BJ)": 10.88, "CCSD(T)": 10.79}, "agreement": "They agree on its sign, and span 0.28 eV (3% of ωB97M-V's).", "of_which_eV": {"zero-point": -0.28, "spin–orbit": -0.23}}]}], "notes": ["In ωB97M-V the lowest dissociative ionisation here is e⁻ + IrCl2(NH2) → IrCl(NH2)⁺ + Cl + 2 e⁻, at 11.89 eV. It's the lowest in the other methods too.", "In ωB97M-V the lowest dissociative attachment here is e⁻ + IrCl2(NH2) → IrCl2⁻ + NH2, at -0.51 eV. Another is lower in PBE0-D3(BJ), r²SCAN-D4 and CCSD(T)."]}, "structures": [{"species": "IrCl2(NH2)", "spin": "singlet", "spins_relaxed": ["singlet", "triplet"], "electronic_energies_of_other_low_spins_over_this_one_eV": {"triplet": {"ωB97M-V": 0.3, "PBE0-D3(BJ)": 0.34, "r²SCAN-D4": 0.3, "B2GP-PLYP-D3(BJ)": 0.47}}, "in_ωB97X-D3(BJ)": {"parts": [{"part": "Ir", "count": 1, "Hirshfeld_charge_e": 0.17}, {"part": "Cl", "count": 2, "distances_Å": {"Ir–Cl": 2.183}, "Hirshfeld_charge_e": -0.14}, {"part": "NH2", "count": 1, "distances_Å": {"Ir–N": 1.791}, "Hirshfeld_charge_e": 0.12}], "angles_degrees": {"Cl–Ir–Cl": [125], "Cl–Ir–N": [117]}, "zero_point_energy_eV": 0.794, "harmonic_wavenumbers_cm⁻¹": "109 110 182 413 433 528 649 838 847 1569 3505 3624", "atoms_Å": "Ir 0.000 0.000 0.000; Cl -0.127 -2.153 -0.336; Cl 0.235 1.504 -1.565; N -0.094 0.578 1.693; H 0.733 0.689 2.270; H -0.977 0.813 2.133"}}, {"species": "IrCl2(NH2)⁺", "spin": "doublet", "⟨S²⟩_in_ωB97M-V": 0.76, "spins_relaxed": ["doublet", "quartet"], "starts_relaxed": {"by the learned potential": 48, "by DFT": 14}, "in_ωB97X-D3(BJ)": {"parts": [{"part": "Ir", "count": 1, "Hirshfeld_charge_e": 0.48, "Hirshfeld_spin": 0.69}, {"part": "Cl", "count": 2, "distances_Å": {"Ir–Cl": 2.123}, "Hirshfeld_charge_e": 0.11, "Hirshfeld_spin": 0.18}, {"part": "NH2", "count": 1, "distances_Å": {"Ir–N": 1.787}, "Hirshfeld_charge_e": 0.3, "Hirshfeld_spin": -0.04}], "angles_degrees": {"Cl–Ir–Cl": [132], "Cl–Ir–N": [114]}, "zero_point_energy_eV": 0.811, "harmonic_wavenumbers_cm⁻¹": "109 122 200 467 483 550 757 874 893 1580 3458 3582", "atoms_Å": "Ir 0.000 0.000 0.000; Cl -0.185 -2.106 -0.194; Cl 0.105 1.561 -1.435; N 0.082 0.566 1.693; H 0.969 0.661 2.186; H -0.756 0.810 2.219"}}, {"species": "IrCl2(NH2)⁻", "spin": "doublet", "⟨S²⟩_in_ωB97M-V": 0.76, "spins_relaxed": ["doublet", "quartet"], "starts_relaxed": {"by the learned potential": 44, "by DFT": 16}, "in_ωB97X-D3(BJ)": {"parts": [{"part": "Ir", "count": 1, "Hirshfeld_charge_e": -0.01, "Hirshfeld_spin": 0.79}, {"part": "Cl", "count": 2, "distances_Å": {"Ir–Cl": 2.337}, "Hirshfeld_charge_e": -0.44, "Hirshfeld_spin": 0.0}, {"part": "NH2", "count": 1, "distances_Å": {"Ir–N": 1.861}, "Hirshfeld_charge_e": -0.11, "Hirshfeld_spin": 0.2}], "angles_degrees": {"Cl–Ir–Cl": [172], "Cl–Ir–N": [94]}, "zero_point_energy_eV": 0.754, "harmonic_wavenumbers_cm⁻¹": "109 111 114 309 317 377 445 747 908 1544 3531 3650", "atoms_Å": "Ir 0.000 0.000 0.000; Cl 0.273 -2.167 0.831; Cl -0.287 2.030 -1.122; N -0.334 0.736 1.676; H -0.593 0.103 2.422; H -0.797 1.634 1.709"}}], "notes_on_the_results": {"doubts": ["The spin–orbit shift, which is only rough for a transition metal's ions, is 0.36 eV for IrCl2(NH2) → IrCl(NH2) + Cl (and over 0.3 eV for 2 more thresholds).", "The quartet of IrCl(NH2) lies too close to its doublet to be sure of its spin.", "In the reference determinant of CCSD(T), IrCl(NH2) is a mixture of spins (⟨S²⟩ is 0.91, against 0.75 for a pure doublet), which makes CCSD(T) and B2GP-PLYP-D3(BJ) less sure."]}, "run_times": ["ωB97X-D3(BJ) relaxations of a neutral species, with its vibrations, and its single points in four functionals and with spin–orbit coupling, and its ions at that structure, its Hartree–Fock orbitals and its dipole in small fields, in PySCF, 5 runs (1 to 6 atoms): 20 to 1,453 s each on 4 vCPUs (AMD EPYC).", "CCSD(T) in a quadruple-zeta basis, in PySCF, 6 runs (6 atoms): 168 to 1,618 s each on 16 vCPUs (AMD EPYC).", "search over the ions' shapes, conformers and spins, with the learned potential OrbMol-v2, 4 runs (3 to 6 atoms): 16 to 63 s each on 4 vCPUs (AMD EPYC).", "ωB97X-D3(BJ) relaxations of a cation, with its vibrations, and its single points in four functionals and with spin–orbit coupling, in PySCF, 5 runs (1 to 6 atoms): 14 to 1,647 s each on 4 vCPUs (AMD EPYC, Intel Xeon).", "ωB97X-D3(BJ) relaxations of an anion, with its vibrations, and its single points in four functionals and with spin–orbit coupling, in PySCF, 5 runs (1 to 6 atoms): 13 to 1,913 s each on 4 vCPUs (AMD EPYC, Intel Xeon).", "search over shapes, conformers and spins, with the learned potential OrbMol-v2 (5 atoms): 18 s on 4 vCPUs (AMD EPYC).", "CCSD(T) in a quadruple-zeta basis, in PySCF, 12 runs (3 to 5 atoms): 242 to 863 s each on 8 vCPUs (AMD EPYC, Intel Xeon).", "CCSD(T) in a quadruple-zeta basis, in PySCF, 6 runs (1 to 3 atoms): 6 to 10 s each on 4 vCPUs (AMD EPYC)."]}